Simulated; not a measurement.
{"formula": "Ag2IrO4", "space_group": "C2/m", "property": "relaxed structure and formation energy", "method": {"name": "r²SCAN", "program": "Our DFT code, and our DFT code for spin–orbit coupling, in r²SCAN's locally collinear form", "known_error": "On oxides and halides in our tests, it missed measured formation enthalpies by 0.07 eV per atom and volumes by 1% on average. Its competing phases and elements may have used any of our builds. Put on one zero, their energies agreed within 0.13 meV per atom in nine of ten, but about one magnetic run in fifty ended in another state."}, "notes": ["A learned potential took the relaxation's first steps, and DFT finished it. No distortion of lower symmetry was looked for, except any that an order of spins or orbitals brings, so the crystal may be unstable against one.", "The values with spin–orbit coupling rest on a further run, with no atom moved and the spins started along c. All the others leave it out. In our tests on six compounds, our DFT code and VASP differed by 0.01 eV per atom on average in the coupling's effect on the formation energy.", "The hull is built from a list of measured and predicted phases of these elements, in the same method. Most of those were relaxed by a learned potential and then loosely by DFT, which in a few left the potential's cell as it was.", "In our tests the cohesive energies of 22 transition metals missed by 0.4 eV per atom on average, and a compound carries its elements' errors in proportion.", "The states at the Fermi level are averaged over about 0.1 eV.", "A label such as O1 counts that element's sites, in the structure's order.", "The formation energy is relative to fcc Ag, fcc Ir and O₂ molecules.", "Our list of phases has no other structure of this formula, so none was compared.", "Without a U, r²SCAN can turn an insulating oxide or halide with moments into a metal.", "The magnetic orders were compared without spin–orbit coupling, which is strong on Ir, and can change which is lowest.", "r²SCAN can give a metal moments that are too large, or that the real one lacks, and can choose the wrong order."], "caution": "Some of these results are doubtful; see the notes after them.", "structure": {"cell": {"a": 12.238, "b": 3.099, "c": 5.064, "beta": 111.99}, "sites": [["Ag", "4i", 0.3052, 0, 0.3399], ["Ir", "2a", 0, 0, 0], ["O", "4i", 0.1463, 0, 0.9676], ["O", "4i", 0.4504, 0, 0.7359]], "relaxed_in": "r²SCAN", "before_relaxation": {"source": "a calculated one from the Alexandria database", "space_group": "C2/m", "cell": {"a": 12.501, "b": 3.134, "c": 5.144, "beta": 112.31}, "sites": [["Ag", "4i", 0.3051, 0, 0.3398], ["Ir", "2a", 0, 0, 0], ["O", "4i", 0.1454, 0, 0.9688], ["O", "4i", 0.4505, 0, 0.7369]]}}, "values": {"formation_energy_eV_per_atom": -0.501, "energy_above_hull_meV_per_atom": 2, "cohesive_energy_eV_per_atom": 3.96, "band_gap_eV": 0.0, "states_at_fermi_level_per_eV_per_atom": 0.44, "unenhanced_sommerfeld_coefficient_mJ_per_K2_per_mol_of_atoms": 1.04, "density_g_per_cm3": 8.8, "volume_Å3_per_atom": 12.72, "magnetic_order": "ferromagnetic", "kind_of_order_is_decided_in_this_method": false, "net_moment_μB_per_formula_unit": 0.82, "formation_energy_with_spin_orbit_eV_per_atom": -0.517, "band_gap_with_spin_orbit_eV": 0.0, "states_at_fermi_level_with_spin_orbit_per_eV_per_atom": 0.51, "dimensions_of_bonding": 3, "is_polar": false, "nearest_neighbours_Å": {"Ir–O": 1.86, "Ag–O": 2.12}, "neighbours": {"Ag": "4 O (1 at 2.12, 1 at 2.14 and 2 at 2.42 Å, the nearest two 174° apart) and 4 Ag (2 at 2.92 and 2 at 3.10 Å)", "Ir": "6 O (2 at 1.86 and 4 at 1.99 Å) [IrO₆ octahedron, angles 78 to 102°]", "O1": "1 Ir at 1.86 Å and 3 Ag (1 at 2.14 and 2 at 2.42 Å)", "O2": "2 Ir at 1.99 Å and 1 Ag at 2.12 Å"}, "shortest_distances_of_other_pairs_Å": {"Ir–Ir": 3.1, "Ag–Ir": 3.48}, "lowest_mixture_of_other_formulas": [{"formula": "Ag2Ir2O7", "space_group": "Fd-3m", "share_of_atoms": 0.786, "formation_energy_eV_per_atom": -0.6, "structure_is_from": "Alexandria"}, {"formula": "Ag2O", "space_group": "Pn-3m", "share_of_atoms": 0.214, "formation_energy_eV_per_atom": -0.148, "structure_is_from": "the Materials Project"}], "energy_above_that_mixture_meV_per_atom": 2}, "notes_on_the_results": {"notes": ["Through its 4 O, Ag shares edges with 2 Ag, and corners with 2 Ag (Ag–O–Ag 80°) and 5 Ir. Through its 6 O, Ir shares edges with 2 Ir, and corners with 10 Ag.", "The relaxed crystal is itself among the listed phases, one from Alexandria.", "The magnetic order is undecided, since the lowest states are too close to rank with confidence.", "Spin–orbit coupling takes its largest spin moment from 0.34 to 0.20 μB.", "The run with the coupling was started afresh, and also from larger moments. The starts ended within 0.1 meV per atom of each other, and the first is given.", "With spin–orbit coupling, Ir's spin density can point many ways within each atom, and r²SCAN has no unique form for that. The run with it takes the locally collinear form, which follows the spin's direction at each point. The gap and Ir's spin can depend strongly on that choice, and on the code. The projected form, which is our DFT code's default and takes only the spin along one axis, tends to give narrower gaps, and the multicollinear form wider ones. None is known to be the most accurate. We haven't tested this form's energies or densities of states against another code."]}, "run_times": {"relaxation_and_ground_state": ["The learned potential PET-MAD, first guess at the structure, which DFT may not use (7 atoms): 10 s on 4 vCPUs (Intel Xeon).", "Our DFT code, r²SCAN single point, 9 runs (7 atoms): from 7 s (405 k-points, light settings) to 30 s (432 k-points, spin-polarised, light settings) on 4 vCPUs, summing to 2.3 min.", "Our DFT code, r²SCAN single point, 11 runs (spin-polarised): from 6 s (14 atoms, 196 k-points, light settings) to 32 s (28 atoms, 144 k-points, light settings) on 16 vCPUs, summing to 2.4 min.", "Our DFT code, r²SCAN single point (28 atoms, 320 k-points, spin-polarised): 6 s on one H100 GPU.", "Our DFT code, r²SCAN relaxation, 2 runs (spin-polarised): 4 s (7 atoms, 450 k-points, 6 steps) and 8 s (28 atoms, 320 k-points, 5 steps) on one H100 GPU.", "Our DFT code, r²SCAN relaxation (14 atoms, 640 k-points, spin-polarised, 5 steps): 37 s on 16 vCPUs (AMD EPYC).", "Our DFT code, r²SCAN single point with band energies (7 atoms, 1,280 k-points, bands at 732 k-points, spin-polarised): 19 s on 16 vCPUs (AMD EPYC).", "Our DFT code, r²SCAN single point (7 atoms, 240 k-points, with the density of states on a finer mesh, spin-polarised): 79 s on 4 vCPUs (Intel Xeon).", "Our DFT code, r²SCAN+SOC single point, 2 runs (7 atoms, 240 k-points, with the density of states on a finer mesh): 4.8 to 6.8 min each on 4 vCPUs (Intel Xeon).", "Together these used 1.9 vCPU-hours and 18 s of an H100."]}}